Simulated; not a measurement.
{"formula": "Rb2CuICl3", "space_group": "Aea2", "property": "Bader charges", "method": {"name": "r²SCAN+U+rVV10 (U = 3 eV on Cu), with Bader's analysis of the density", "program": "our DFT code", "known_error": "In our tests on over 100 crystals, our DFT code's and VASP's mean charges of an element differed by 0.01 e in the median, and by about 0.3 e at most, in perchlorates, where our DFT code's match a calculation with all the electrons."}, "notes": ["A Bader charge is not an oxidation state: in a salt it's usually smaller, and in an alloy it also counts how the atoms share the space.", "Our own script averages the atoms' charges, and gives any maximum of the density on a bond between two like atoms of a non-metal or metalloid to those atoms.", "The values leave out spin–orbit coupling.", "The remaining notes are on the crystal's structure and ground state.", "In our tests on five chlorides and bromides, the gap in r²SCAN with a U was up to 1.5 eV too narrow.", "r²SCAN+U+rVV10 can choose the wrong magnetic order, or give one to a crystal that really has none."], "values": {"mean_charges_e": {"Rb": 0.85, "Cu": 0.92, "I": -0.57, "Cl": -0.69}, "mean_basin_volumes_Å3": {"Rb": 27.9, "Cu": 11.6, "I": 51.2, "Cl": 30.6}}, "structure": {"cell": {"a": 7.225, "b": 7.225, "c": 16.438}, "sites": [["Rb", "4a", 0, 0, 0], ["Rb", "4a", 0, 0, 0.2617], ["Cu", "4a", 0, 0, 0.6195], ["I", "4a", 0, 0, 0.7869], ["Cl", "4a", 0, 0, 0.477], ["Cl", "8b", 0.2213, 0.2213, 0.6249]], "relaxed_in": "r²SCAN+U+rVV10 (U = 3 eV on Cu)", "starting_structure": "a calculated one, made by putting other elements into a structure from the Materials Project or the Crystallography Open Database and relaxing it with the learned potential PET-OMat"}, "ground_state": {"method": "r²SCAN+U+rVV10", "program": "our DFT code", "energy_above_hull_meV_per_atom": 24, "magnetic_order": "antiferromagnetic"}, "run_times": {"this_property": ["Our DFT code, r²SCAN+U+rVV10 single point with Bader charges (28 atoms, 48 k-points, spin-polarised): 2.2 min on 16 vCPUs (Intel Xeon)."]}}